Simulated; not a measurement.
{"formula": "Cu2SiS3", "space_group": "Cmc2_1", "property": "point defect", "of": {"defect": "Mn on Cu's site"}, "method": {"name": "r²SCAN supercell at one k-point, searched from several starting structures in PBEsol, corrected for its size, and set against HSE06's band edges, with the energies of the states that are stable or nearly so from a larger supercell of 144 atoms", "program": "VASP 6.6.1, with our DFT code for the band edges and the permittivity, and pydefect 0.10.1 for the correction", "known_error": "Twenty-nine levels of Ti to Cu, nearly all in tetrahedral semiconductors, were 0.2 eV from measured ones on average, but both in gaps of over 3.5 eV were 0.8 too high; formation energies were 0.5 eV off for Schottky and Frenkel pairs, nearly all in halides, and a like calculation of neutral oxygen vacancies was 0.8 eV off; those tests had no larger supercell."}, "notes": ["Charges from +4 to −4 were calculated, in a supercell of 72 atoms whose images lie 10.9 Å apart. There, at one mean-value k-point, away from Γ, VASP relaxed 72 defect structures with PBEsol, and then, with r²SCAN, the best at each charge that the defect held. A relaxation stops, often at its first step in the second functional, once it is predicted to gain under 4 meV more in the first or 8 meV in the second, and that gain is counted. One that runs out of steps may have up to 50 meV left. The size correction (after Kumagai and Oba) uses a static permittivity of 9.0 to 10.6 by axis.", "Where Mn has a partly filled d or f shell, its levels are less sure, since r²SCAN misplaces such a shell.", "Only the nearest neighbours are listed, so longer bonds may be left out.", "The remaining notes are on the crystal's structure and ground state.", "r²SCAN puts Cu's and Ag's filled d levels too high, so such a compound's gap is typically 0.6 to 1.1 eV too narrow, and can close."], "caution": "Some of these results are doubtful; see the notes after them.", "values": {"host_band_gap_eV": 2.39, "stable_charges": [1, 0], "further_charges_may_be_stable": true, "transition_levels": [{"charges": "+1/0", "above_valence_band_eV": 1.75, "below_conduction_band_eV": 0.64}], "formation_energy_with_fermi_level_at_valence_band_top_eV": {"+1": -0.1, "0": 1.65}, "formation_energy_with_fermi_level_in_mid_gap_eV": 1.09, "growth_for_these_energies": {"favours_the_defect": "most", "chemical_potentials_from_elements_at_0_K_eV": {"Mn": -1.38, "Cu": -0.03}, "in_equilibrium_with": ["the phases into which the crystal would decompose, in its place", "solid Cu₄Si from our own calculations", "solid SiS₂ from the Materials Project", "solid Cu₄MnSi₂S₇ (structure by analogy)"]}, "unpaired_electrons": {"+1": 5, "0": 4}}, "structure": {"cell": {"a": 10.912, "b": 6.351, "c": 6.043}, "sites": [["Cu", "8b", 0.1614, 0.1638, 0], ["Si", "4a", 0, 0.3309, 0.471], ["S", "4a", 0, 0.3448, 0.8429], ["S", "8b", 0.1616, 0.177, 0.375]], "relaxed_in": "r²SCAN", "starting_structure": "a calculated one from the Materials Project"}, "ground_state": {"method": "r²SCAN", "program": "our DFT code", "energy_above_hull_meV_per_atom": 8, "magnetic_order": "none"}, "notes_on_the_results": {"notes": ["Aligned by the mean electrostatic potential, HSE06's valence-band top lies 0.74 eV below r²SCAN's, and its conduction-band bottom 0.09 eV above r²SCAN's, whose gap is 1.55 eV with the supercell's settings. Unless it is said below, a deep level stays put while those edges move, so its depth changes by that edge's shift.", "With r²SCAN, VASP also relaxed the states that are stable or nearly so in a larger supercell, of 144 atoms whose images lie 14.0 Å apart, and corrected them likewise. That changed their energies by +0.01 eV at +1, +0.02 eV at 0, +0.07 eV at −1, +0.29 eV at −2 and +0.41 eV at −3. The results include those changes, while the structures, the relaxation that follows a capture and any other state's energy are the first cell's. Counting from the valence-band top, the first cell alone gave (+1/0) at 1.75 eV; (0/−2) at 1.80 eV; (−2/−3) at 2.23 eV. Not all of that is settled. A still larger cell might move (0/−2) and (−2/−3) by up to as much again, either way.", "At a charge of +1, with five unpaired electrons and 95% of the atoms' spin on one Mn, it has 4 S at 2.39 to 2.45 Å, where Cu had 4 S at 2.27 to 2.31 Å. At a charge of 0, with four unpaired electrons and 93% of the atoms' spin on one Mn, it has 4 S at 2.30 to 2.42 Å, where Cu had 4 S at 2.27 to 2.31 Å. At a charge of −2, with four unpaired electrons and 91% of the atoms' spin on one Mn, it has 4 S at 2.32 to 2.45 Å, where Cu had 4 S at 2.27 to 2.31 Å, and one Si atom has moved 1.0 Å towards the defect's site. At a charge of −3, with five unpaired electrons and 89% of the atoms' spin on one Mn, it has 4 S at 2.40 to 2.51 Å and 2 Si at 2.41 to 2.61 Å, where Cu had 4 S at 2.27 to 2.31 Å, and 2 Si atoms have moved 1.3 to 1.4 Å towards the defect's site.", "These energies put the crystal 8 meV per atom above its competing phases of other formulas, which is within the functional's error, so it is taken as level with them, which narrows the chemical potentials' range or fixes them.", "No figures are given for its capture of a hole at a charge of −2, since the larger supercell changed the energies of the two charges very unequally, but the atoms' relaxation between them was calculated only in the smaller one.", "The last two electrons at a charge of −2 were also put into the perfect crystal, in the first supercell, with their distortion, and relaxed as the defect was. Their level there is 2.11 eV above the valence-band top. The defect's own level can't be set directly against that, since its size correction puts the whole charge at the guest. With the guest and the pair corrected as two point charges instead, the defect binds each electron 0.13 eV more deeply than the perfect crystal does. The crystal may also hold a deeper pair of another kind, which wasn't sought.", "At a charge of −2 the last two electrons are bound hardly more deeply, if at all, than a pair that the perfect crystal holds by itself. So they may well be the host's, and that charge isn't counted. Whether a charge more negative than 0 is stable isn't known, since that turns on an energy that this method can't give.", "These numbers aren't settled, and are only for information. Counted from the valence-band top, the runs put the level (0/−2) at 1.94 eV and the level (−2/−3) at 2.36 eV.", "With the Fermi level at the valence-band top, the formation energy is 2.29 eV at a charge of +2. By these runs that charge is never stable, and in a larger cell the defect may not keep it.", "Elemental Mn is taken as antiferromagnetic, body-centred cubic δ-Mn. That came out below α-Mn, the real form at room temperature, in the collinear magnetic orders that we calculated. With the Fermi level less than 0.10 eV above the valence-band top its energy is below zero, so it would form until it had pushed the Fermi level back.", "Another form of this crystal is 2 meV per atom lower, so this one may be unstable to a distortion that this supercell can't hold.", "At one or more charges, the potentials at the distant atoms, on which the correction for the supercell's size is aligned, disagree among themselves. So that correction is unusually uncertain there, and the values that it's likeliest to spoil aren't given."]}, "run_times": {"this_property": ["Our DFT code, r²SCAN single point (12 atoms, 48 k-points): 7 s on 4 vCPUs (AMD EPYC).", "Our DFT code, HSE06 single point with band energies (12 atoms, 60 k-points, bands at 7 k-points): 1.8 min on 16 vCPUs (AMD EPYC).", "Our DFT code, r²SCAN single point with band energies (12 atoms, 90 k-points, bands at 4 k-points): 15 s on 4 vCPUs (AMD EPYC).", "Our DFT code, r²SCAN DFPT Γ-point phonons, permittivity and Born charges with their ground state (12 atoms, 72 k-points, further k-points of its own for the field's response): 42 s on 16 vCPUs (AMD EPYC).", "pydefect, finite-size charge corrections, 81 runs: 1 to 4 s each on 4 vCPUs, summing to 3.5 min.", "Its runs, timed or not, include those on the perfect crystal, and any on an element, but not those behind its hull of competing phases."]}}